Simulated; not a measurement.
{"formula": "Hf4Ir3Cu", "space_group": "I4/mmm", "property": "plasma frequency and Fermi velocity", "method": {"name": "r²SCAN", "program": "The DFT code and BoltzTraP2 26.3.1", "known_error": "In our tests on 28 metals, its plasma frequencies missed the measured ones by 13% in the median and were mostly too high, most of all in the magnets Fe and FeSn, at 1.7 and 2.6 times the measured."}, "notes": ["BoltzTraP2 interpolated the bands from 338 irreducible k-points. The sums over the Fermi surface are at 300 K, without spin–orbit coupling. The plasma frequency is Drude's, unscreened. All electrons are taken to have one mean free path λ, which isn't calculated. Correlations that make electrons heavier are left out."], "caution": "The crystal's structure or ground state is in some doubt; see the notes after the results.", "values": {"plasma_frequency_eV": 3.91, "rms_fermi_velocity_1e5_m_per_s": 4.36, "resistivity_times_mean_free_path_1e-16_ohm_m2": 14.9, "lowest_plasma_frequency_eV": 3.72, "highest_plasma_frequency_eV": 4.0, "resistivity_times_mean_free_path_along_best_axis_1e-16_ohm_m2": 14.1, "resistivity_times_mean_free_path_along_worst_axis_1e-16_ohm_m2": 16.7}, "structure": {"cell": {"a": 4.646, "c": 12.908}, "sites": [["Hf", "8g", 0, 0.5, 0.1238], ["Ir", "2a", 0, 0, 0], ["Ir", "4e", 0, 0, 0.268], ["Cu", "2b", 0, 0, 0.5]], "relaxed_in": "r²SCAN", "starting_structure": "a calculated one from the Alexandria database"}, "ground_state": {"method": "r²SCAN", "program": "dft", "energy_above_hull_meV_per_atom": 48, "magnetic_order": "none"}, "notes_on_the_results": {"notes": ["The plasma frequency is 4.00 eV in the ab plane and 3.72 along c, with a root mean square of 3.91. On their own k-mesh, these sums have 0.54 states per eV and atom at the Fermi level.", "The resistivity times λ is 14.1 × 10⁻¹⁶ Ω m² in the ab plane and 16.7 along c, with a harmonic mean of 14.9.", "The remaining notes are on the crystal's structure and ground state.", "Another structure of this formula, one built by analogy with a form of Hf₄Co₃Cu, in space group Pmm2, lies 15 meV per atom below the crystal."]}, "run_times": {"this_property": ["r²SCAN single point with band energies, 2 runs (8 atoms, 400 k-points): 27 s (bands at 60 k-points) and 41 s (bands at 153 k-points) on 4 vCPUs (Intel Xeon).", "r²SCAN single point with band energies, 3 runs (8 atoms, 400 k-points): from 20 s (bands at 338 k-points) to 22 s (bands at 320 k-points) on 16 vCPUs (Intel Xeon), summing to 63 s.", "BoltzTraP2, band interpolation and Boltzmann transport, 3 runs (8 atoms, 5 bands): from 5 s (60 irreducible k-points) to 7 s (153 irreducible k-points) on 4 vCPUs (AMD EPYC), summing to 18 s.", "Together these used 23 vCPU-minutes."]}}